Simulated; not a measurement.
{"formula": "AsSe2", "space_group": "C2/m", "property": "effective masses", "method": {"name": "r²SCAN+rVV10 without spin–orbit coupling or phonons, as the bare bands' conductivity masses, averaged over each edge's carriers at 300 K", "program": "The DFT code and BoltzTraP2 26.3.1", "known_error": "In our tests against HSE06 with spin–orbit coupling, r²SCAN's mean masses were 8% off for the electrons of 12 semiconductors and 13% off for the holes of nine, which were mostly too light."}, "notes": ["The layers lie in the ab plane.", "A carrier's mass is the harmonic mean over directions.", "The distance to the next band is the least at one k-point, among the states within 0.1 eV of the edge.", "Coordinates of k are in the reciprocal axes of the conventional cell."], "caution": "The crystal's structure or ground state is in some doubt; see the notes after the results.", "structure": {"cell": {"a": 15.691, "b": 3.849, "c": 12.05, "beta": 124.97}, "sites": [["As", "4i", 0.1293, 0, 0.4377], ["As", "4i", 0.1836, 0, 0.0597], ["Se", "4i", 0.1675, 0, 0.8498], ["Se", "4i", 0.2973, 0, 0.6496], ["Se", "4i", 0.4084, 0, 0.4375], ["Se", "4i", 0.467, 0, 0.0671]], "relaxed_in": "r²SCAN+rVV10", "starting_structure": "a guess, made by putting other elements into another crystal's structure, and relaxing or resizing it with learned potentials"}, "values": {"electron_mass_mₑ": 0.3, "electron_masses_by_direction_mₑ": {"along b": 0.19, "at 17° from the normal to the bc plane": 0.27, "at 17° from c": 0.89}, "electron_mass_within_layers_mₑ": 0.23, "electron_density_of_states_mass_mₑ": 0.8, "effective_density_of_conduction_states_at_300_K_per_cm3": 1.8e+19, "conduction_bottom_at": "near k = (0.58, 0, −0.58)", "distance_to_the_next_conduction_band_eV": 0.07, "hole_mass_mₑ": 0.27, "hole_masses_by_direction_mₑ": {"along b": 0.14, "along a": 0.25, "normal to the ab plane": 24}, "hole_mass_within_layers_mₑ": 0.18, "hole_density_of_states_mass_mₑ": 1.2, "effective_density_of_valence_states_at_300_K_per_cm3": 3.4e+19, "valence_top_at": "near k = (1, 0.24, −0.5)", "distance_to_the_next_valence_band_eV": 0.12}, "ground_state": {"method": "r²SCAN+rVV10", "program": "dft", "energy_above_hull_meV_per_atom": 37, "magnetic_order": "none"}, "notes_on_the_results": {"notes": ["The valence band comes within 0.02 eV of its top at a point near k = (1, 0.22, 0) too.", "The remaining notes are on the crystal's structure and ground state.", "Another structure of this formula, one from Alexandria in space group C2, lies 22 meV per atom below the crystal.", "At its size, the gap in r²SCAN+rVV10 is typically 20 to 40% too narrow, by our tests, and can be under half the real one."]}, "run_times": {"this_property": ["r²SCAN+rVV10 single point with band energies, 5 runs (12 atoms, 80 k-points): from 10 s (bands at 64 k-points) to 24 s (bands at 320 k-points) on 16 vCPUs (AMD EPYC), summing to 93 s.", "r²SCAN+rVV10 single point with band energies (12 atoms, 80 k-points, bands at 2 k-points): 9 s on 4 vCPUs (AMD EPYC).", "BoltzTraP2, band interpolation and Boltzmann transport (12 atoms, 5 bands, 547 irreducible k-points): 5 s on 4 vCPUs (Intel Xeon).", "Together these used 26 vCPU-minutes."]}}